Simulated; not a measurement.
{"formula": "W3MoSe4S4", "space_group": "P-6m2", "property": "lattice thermal conductivity", "of": {"temperature_K": 300}, "method": {"name": "the phonons' Boltzmann equation with three-phonon, four-phonon and isotope scattering, and wave-like tunnelling between branches, on forces from r²SCAN+rVV10", "program": "The DFT code, phono3py 4.13 and FourPhonon 1.3, with our own scripts for the force constants", "known_error": "In our test of r²SCAN+rVV10 near 300 K on 14 crystals of layers or chains, and none of molecules, it was typically a factor of 1.4 from the measured value, and mostly too high."}, "notes": ["W and Mo are ordered here on sites with like surroundings, over which a real sample may mix them at random. The conductivity is the ordered model's. Scattering by disorder is left out, so the disordered alloy's may be several times lower, above all where it mixes unlike masses.", "The conductivity is a mean over directions, for the perfect lattice as it is at 0 K, whether or not that survives to this temperature.", "The force constants were fitted to the forces in 90 randomly displaced supercells, with Born charges found by perturbation theory with r²SCAN.", "Across weak bonds the value is the least sure: in three layered crystals, other random supercells moved it by 11 to 24%, and the ratio of the best direction to the worst by up to 37%.", "The strongest bonds set the cubic forces' share, which says little of a loosely held atom.", "The carriers' medians are weighted by the heat that each mode carries, and that of the free path needn't be the product of the other two. These medians follow whichever modes still carry the heat, so more scattering can raise them.", "The carriers' speed along a direction is only its part that way, and the figures that name no direction are of the mean.", "Branches are counted from the lowest at each wavevector.", "The phonons' mesh has 675 wavevectors, and a listed mode's share of the heat is that of all its equivalent wavevectors together. The modes nearest Γ also stand for the longer waves that the mesh misses, so their shares, and those of the lowest frequencies, depend on the mesh.", "The grains' walls are taken to scatter every phonon. The values by axis within one grain include tunnelling.", "An element's sites are numbered in the order in which the structure lists them.", "Wavevectors q are in the reciprocal axes of the conventional cell.", "The values leave out spin–orbit coupling.", "The remaining notes are on the crystal's structure and ground state.", "With spin–orbit coupling a gap in r²SCAN+rVV10 is usually too narrow, so it needn't be nearer the real one than the gap without."], "caution": "Some of these results are doubtful; see the notes after them.", "values": {"conductivity_W_per_m_K": 65, "conductivity_by_axis_W_per_m_K": {"a": 97, "b": 97, "c": 1.1}, "isotopically_pure_conductivity_W_per_m_K": 78, "conductivity_in_100_nm_grains_W_per_m_K": 21, "conductivity_by_axis_within_one_100_nm_grain_W_per_m_K": {"a": 32, "b": 32, "c": 0.36}, "frequency_below_which_heat_is_carried_in_100_nm_grains_cm-1": {"50%": 101, "90%": 144}, "percent_of_heat_by_the_lowest_three_branches_in_100_nm_grains": 22, "lattice_thermal_diffusivity_mm2_per_s": 34, "isochoric_heat_capacity_MJ_per_m3_K": 1.89, "heat_carriers": {"median_free_path_nm": 230, "median_speed_km_per_s": 2.8, "median_lifetime_ps": 56, "percent_of_heat_capacity_that_carries_half_the_heat": 4.9}, "heat_carriers_along_the_best_direction": {"median_speed_km_per_s": 2.4, "median_lifetime_ps": 56, "percent_of_heat_capacity_that_carries_half_the_heat": 3.1}, "heat_carriers_along_the_worst_direction": {"median_speed_km_per_s": 1.4, "median_lifetime_ps": 100, "percent_of_heat_capacity_that_carries_half_the_heat": 0.05}, "frequency_below_which_heat_is_carried_cm-1": {"50%": 89, "90%": 132}, "percent_of_heat_by_frequency_cm-1": {"0 to 60": 26, "60 to 80": 16, "80 to 100": 16, "100 to 120": 20, "120 to 140": 15, "140 to 160": 5, "over 160": 3}, "percent_of_heat_by_branch": {"1": 7, "2": 6, "3": 6, "4": 8, "5": 7, "6": 5, "7 to 36": 61}, "modes_that_carry_the_most_heat": [{"branch": 10, "at": "q = (1/15, 0, 1/3)", "equivalent_wavevectors": 12, "frequency_cm-1": 44, "speed_km_per_s": 5.1, "lifetime_ps": 96, "percent_of_heat": 2.6}, {"branch": 11, "at": "q = (2/15, 1/15, 1/3)", "equivalent_wavevectors": 24, "frequency_cm-1": 105, "speed_km_per_s": 3.8, "lifetime_ps": 72, "percent_of_heat": 1.7}, {"branch": 10, "at": "q = (2/15, 1/15, 1/3)", "equivalent_wavevectors": 24, "frequency_cm-1": 105, "speed_km_per_s": 3.9, "lifetime_ps": 68, "percent_of_heat": 1.7}, {"branch": 11, "at": "q = (2/15, 0, 1/3)", "equivalent_wavevectors": 12, "frequency_cm-1": 84, "speed_km_per_s": 4.5, "lifetime_ps": 100, "percent_of_heat": 1.5}, {"branch": 10, "at": "q = (2/15, 0, 1/3)", "equivalent_wavevectors": 12, "frequency_cm-1": 84, "speed_km_per_s": 4.6, "lifetime_ps": 81, "percent_of_heat": 1.3}, {"branch": 12, "at": "q = (1/15, 0, 1/3)", "equivalent_wavevectors": 12, "frequency_cm-1": 49, "speed_km_per_s": 4.5, "lifetime_ps": 68, "percent_of_heat": 1.1}, {"branch": 8, "at": "q = (1/15, 0, 0)", "equivalent_wavevectors": 6, "frequency_cm-1": 41, "speed_km_per_s": 4.6, "lifetime_ps": 89, "percent_of_heat": 1.1}, {"branch": 11, "at": "q = (1/15, 0, 1/3)", "equivalent_wavevectors": 12, "frequency_cm-1": 47, "speed_km_per_s": 4.6, "lifetime_ps": 65, "percent_of_heat": 1.1}], "heat_capacity_weighted_anharmonic_linewidth_percent_of_frequency": 0.19, "cubic_forces_at_classical_thermal_displacements_percent_of_harmonic": 12, "four_phonon_percent_of_heat_carrying_phonons_scattering": 3, "tunnelling_percent_of_conductivity": 0}, "structure": {"cell": {"a": 3.232, "c": 25.639}, "sites": [["W", "1a", 0, 0, 0], ["W", "2h", "1/3", "2/3", 0.2501], ["Mo", "1b", 0, 0, 0.5], ["Se", "2h", "1/3", "2/3", 0.0659], ["Se", "2h", "1/3", "2/3", 0.4344], ["S", "2g", 0, 0, 0.19], ["S", "2g", 0, 0, 0.3103]], "relaxed_in": "r²SCAN+rVV10", "starting_structure": "a calculated one from the Alexandria database"}, "ground_state": {"method": "r²SCAN+rVV10", "program": "dft", "energy_above_hull_meV_per_atom": 14, "magnetic_order": "none"}, "notes_on_the_results": {"notes": ["The conductivity would be 6% higher without four-phonon scattering, and 29% lower in the relaxation-time approximation.", "Our own correction for the longest sound waves, which phono3py's mesh samples poorly, gives 3% of the conductivity.", "By the fitted force constants, the lowest optical mode at Γ is 16 cm⁻¹, moving the atoms mostly perpendicular to c, with 53% of its kinetic energy on Se (28% on Se2 and 24% on Se1), 30% on W (29% on W1) and 17% on Mo; and the lowest mode of the waves that double the cell, at A, is 9 cm⁻¹, moving the atoms mostly perpendicular to c, with 62% of its kinetic energy on W (33% on W1 and 29% on W2), 28% on Se (28% on Se1) and 10% on S. Under 40 cm⁻¹ the fit can be off by tens of cm⁻¹, and can hide a weak instability. A mode can be low because its atoms are heavy, so these shares needn't show which atom is held most loosely.", "In its harmonic spectrum, by frozen waves, a mode at Γ or on the zone's boundary is too soft, beside the calculation's noise, to be sure of its frequency or that it's real.", "The remaining notes are on the crystal's structure and ground state.", "The crystal's relaxation began in space group P3m1 with 12 atoms in the primitive cell, and ended within 0.03 Å of the higher symmetry of space group P-6m2.", "At its size, the gap in r²SCAN+rVV10 is typically 20 to 40% too narrow, by our tests, and can be under half the real one."]}, "run_times": {"this_property": ["Drawing of randomly displaced supercells: 2 s on 4 vCPUs (AMD EPYC).", "r²SCAN+rVV10 single point, 94 runs: from 7 s (36 atoms, 10 k-points) to 27 s (60 atoms, 12 k-points) on 16 vCPUs (AMD EPYC), summing to 24 min.", "r²SCAN DFPT permittivity and Born charges with their ground state (12 atoms, 200 k-points, further k-points of its own for the field's response): 44 s on 16 vCPUs (AMD EPYC).", "phono3py and FourPhonon, phonon Boltzmann transport with three-phonon scattering and randomly sampled four-phonon processes, after a fit of force constants to given forces (12 atoms, 675 three-phonon q-points): 5.5 min on 16 vCPUs (AMD EPYC).", "Together these used 8.1 vCPU-hours."]}}